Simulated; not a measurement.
{"formula": "Ba2GeAs2", "space_group": "P2_1/c", "property": "point defect", "of": {"defect": "S on As's site", "site": ["As", "4e", 0.2363, 0.6003, 0.6637]}, "method": {"name": "DD-RSH-CAM supercell at one k-point, with the atoms held where r²SCAN+rVV10 left them after a search in PBEsol, and corrected for its size", "program": "VASP 6.6.1, with our DFT code for the band gap and the permittivities, and pydefect 0.10.1 for the correction", "known_error": "Seventeen donors' levels were 0.19 eV from measured ones on average, but the six deeper than 0.1 eV were 0.4 off and the worst 1.7."}, "notes": ["Charges from +3 to −1 were calculated, in a supercell of 60 atoms whose images lie 9.7 Å apart. There, at one mean-value k-point, away from Γ, VASP relaxed 16 defect structures with PBEsol, and then, with r²SCAN+rVV10, the best at each charge that the defect held. A relaxation stops, often at its first step in the second functional, once it is predicted to gain under 4 meV more in the first or 8 meV in the second, and that gain is counted. One that runs out of steps may have up to 50 meV left. The size correction (after Kumagai and Oba) uses a static permittivity of 14.9 to 18.9 by axis. Of two sites it is on the one that is lowest at a charge of +1, by 0.03 eV in PBEsol. Its other charges were started only there, and on another site its levels may differ.", "VASP then ran DD-RSH-CAM on four of the defect's structures and on the perfect cell, with the atoms held. Those are the states that were stable in r²SCAN or might become so, and the hybrid hasn't tested any other charge. The valence-band top is the perfect cell's highest level, moved by r²SCAN's step from its k-point to the true top, and the gap of 1.0 eV is DD-RSH-CAM's by our DFT code. DD-RSH-CAM's share of exact exchange falls from 100% at short range to 10% at long range, which is the inverse of the crystal's electronic permittivity, and is half way between at 0.4 Å.", "Only the nearest neighbours are listed, so longer bonds may be left out."], "caution": "The crystal's structure or ground state is in some doubt; see the notes after the results.", "structure": {"cell": {"a": 8.743, "b": 9.69, "c": 7.662, "beta": 106.04}, "sites": [["Ba", "4e", 0.0034, 0.1418, 0.2577], ["Ba", "4e", 0.4824, 0.6625, 0.1022], ["Ge", "4e", 0.3604, 0.0318, 0.9756], ["As", "4e", 0.2363, 0.6003, 0.6637], ["As", "4e", 0.2436, 0.099, 0.6671]], "relaxed_in": "r²SCAN+rVV10", "starting_structure": "a calculated one from the Materials Project"}, "values": {"host_band_gap_eV": 0.99, "stable_charges": [1, -1], "further_charges_may_be_stable": true, "transition_levels": [{"charges": "+1/-1", "above_valence_band_eV": 0.8, "below_conduction_band_eV": 0.2}]}, "ground_state": {"method": "r²SCAN+rVV10", "program": "our DFT code", "energy_above_hull_meV_per_atom": 0, "magnetic_order": "none"}, "notes_on_the_results": {"notes": ["As the Fermi level rises through the gap, the defect's charge goes from +1 to −1. (+1/−1) lies 0.80 eV above the valence-band top and 0.20 eV below the conduction-band bottom. It takes more than one electron at once, but there the charge 0 lies 0.07 eV higher, so near that a negative U isn't shown.", "Counting from the valence-band top, the study from r²SCAN+rVV10's energies, in HSE06's gap of 0.9 eV, has (+1/−1) at 0.62 eV. That puts (+1/−1) 0.30 eV below HSE06's conduction-band bottom.", "At a charge of +1, it has 1 Ge at 2.35 Å, where As had 1 Ge at 2.40 Å. At a charge of −1, it has 5 Ba at 3.03 to 3.68 Å and 1 Ge at 3.19 Å, where As had 1 Ge at 2.40 Å and 3 Ba at 3.27 to 3.35 Å, and lies 0.7 Å off the site.", "The remaining notes are on the crystal's structure and ground state.", "At its size, the gap in r²SCAN+rVV10 is typically 20 to 40% too narrow, by our tests, and can be under half the real one."]}, "run_times": {"this_property": ["Our DFT code, r²SCAN DFPT permittivity and Born charges with their ground state (20 atoms, 40 k-points, further k-points of its own for the field's response): 8 s on one H100 GPU.", "Our DFT code, RPA@r²SCAN dielectric matrix at one q-point with its ground state (20 atoms, 1 k-point, 2,603 empty bands, 100 eV screening cutoff): 2.0 min on 16 vCPUs (AMD EPYC).", "Our DFT code, DD-RSH-CAM single point (20 atoms, 24 k-points): 3.7 min on 32 vCPUs (AMD EPYC).", "Our DFT code, DD-RSH-CAM's screened stand-in single point with band energies (20 atoms, 24 k-points, bands at 2 k-points): 4.7 min on 32 vCPUs (AMD EPYC).", "Our DFT code, r²SCAN single point (20 atoms, 16 k-points): 16 s on 4 vCPUs (AMD EPYC).", "Our DFT code, r²SCAN single point (20 atoms, 72 k-points): 14 s on 16 vCPUs (AMD EPYC).", "Our DFT code, r²SCAN single point with band energies, 3 runs (20 atoms, 40 k-points): from 13 s (bands at 29 k-points) to 34 s (bands at 99 k-points) on 16 vCPUs (AMD EPYC), summing to 62 s.", "Our DFT code, HSE06 single point with band energies (20 atoms, 24 k-points, bands at 3 k-points): 4.5 min on 32 vCPUs (AMD EPYC).", "Our DFT code, r²SCAN single point with band energies (20 atoms, 36 k-points, bands at 4 k-points): 10 s on 16 vCPUs (Intel Xeon).", "Our DFT code, r²SCAN DFPT Γ-point phonons, permittivity and Born charges with their ground state (20 atoms, 40 k-points, further k-points of its own for the field's response): 3.9 min on 16 vCPUs (AMD EPYC).", "pydefect, finite-size charge corrections, 35 runs: 2 to 6 s each on 4 vCPUs (AMD EPYC), summing to 92 s.", "Its runs, timed or not, include those on the perfect crystal, and the semilocal search for the defect's structures."]}}